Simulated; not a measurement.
{"film": "amorphous In–Ga–Zn oxide (In:Ga:Zn = 1:3:2)", "defect": "an oxygen vacancy", "method": "Plane-wave PAW DFT in VASP 6.6.1, with the potentials In_d, Ga_d_GW, Zn, O and H, at 450 eV, in a periodic amorphous cell of about 72 metal atoms, made self-consistent at the one k-point (¼, ¼, ¼). Each run begins with a rough one in PBEsol, which in a charged cell gives a BRMIX warning, as it starts from neutral atoms. Every run is a single point at a structure that r²SCAN relaxed in our DFT code, in a cell that a learned potential had quenched. A defect's structure is a minimum from a search about one site. It needn't be the lowest there, nor its charge the stable one. The cell has one defect for about 100 O, and a uniform background cancels any charge. Its O are matched to the perfect film's by the least movement, which also names any vacant site, and a distance from the defect is from the nearest of that site and its H. r²SCAN and LAK are meta-GGAs, and HSE06 is a screened hybrid. A quadrupole coupling, as NMR sees it, is C_Q = eQV_zz/h, where V_zz is the largest principal value in size of the electric field gradient at the nucleus, with the atoms at rest and no spin. η is that tensor's asymmetry, from 0 to 1, and near 1 the sign of C_Q means little. Q is 2.85783 for ²H, −25.58 for ¹⁷O, 772 for ¹¹⁵In, 107 for ⁷¹Ga and 122 for ⁶⁷Zn, in mb (Pyykkö, Mol. Phys. 116, 1328, 2018), the last good to 8%. The cores are frozen, so their polarisation is left out. The atoms described are any H, any hydroxyl's O, the nearest metal to any H on metal and, where electrons are trapped, the nearby metal or pair of metals whose spheres gain most s electrons in r²SCAN. Beside an H, those must also match the metals that hold the electrons in our DFT code. If that leaves no O or no metal, the most changed one is added, which is that within 4 Å whose 1s level the defect moves most, up or down. In, Ga and Zn count as bonded to O within 2.65, 2.35 and 2.5 Å, and to H within 2.45, 2.2 and 2.25, and H to O within 1.3.", "film's_making": "The film is modelled by 8 cubic, periodic and stoichiometric cells of 168 atoms, with no surface and no hydrogen of their own. A learned potential cooled each from a melt, at 10 K/ps from 1,900 to 700 K, at no pressure. r²SCAN relaxed the cells to zero pressure, though a cube keeps a shear stress of about 1 GPa, and aged them: it put a vacancy (neutral, and +2) or a proton at each O, or a hydride beside each metal atom, relaxed, undid that and relaxed again, and kept any form that was over 0.04 eV lower with no O–O or metal–metal bond. A wider search can still find lower ones. A sputtered or ALD film isn't made so, and its structure may differ.", "known_errors": "Against PySCF's r²SCAN with all electrons in 11 small molecules, the gradients at In, Ga and Zn were on average 10 to 12% too small with the usual potentials, and 2 to 4% with semicore ones, which free the next s and p shells. With either they were about 4% too small at O, and 3% too large at H. In four cells of amorphous InGaZnO₄, semicore potentials raised In's by 10%, Ga's by 9% and Zn's by 4%. No value here is corrected for that. In five defects' cells with the usual potentials, a cutoff of 600 eV or four k-points moved an element's in r²SCAN by under 1% on average. No larger cell was tried, and no second code has repeated a film.", "lab_check": "Against seven measured couplings of Zn, Ga and O in crystalline oxides and hydroxides, r²SCAN's median miss was 20%, which misses our bar of 15%, LAK's 20% and HSE06's 18%. r²SCAN's were 20 to 26% too small at three Ga, 43% at the one Zn, and up to 17% too large at three O. With semicore potentials, which we tried afterwards, its median miss was 18%. We found none at In or H, or in a film.", "series": "Quadrupole couplings: oxygen vacancies in amorphous In–Ga–Zn oxide (In:Ga:Zn = 1:3:2)", "cell": {"name": "cell 4, site 126", "atoms_with_no_defect": "In12 Ga36 Zn24 O96", "side_Å": 12.92, "film's_density_g/cm³": 5.48}, "charge": "+2", "metals_about_the_vacant_site_in_the_perfect_film": "InGaZn2", "atoms_within_4_Å_of_the_defect_or_described_below,_by_their_numbers_in_this_cell,_xyz_in_Å": "the vacant site: 0.00 0.00 0.00; O 133: -0.17 1.40 1.94; In 10: 0.18 2.44 0.11; Zn 64: -1.17 -0.51 2.15; Zn 67: 2.13 -0.81 1.67; O 90: 1.88 1.94 -0.98; O 149: -2.25 -1.41 -1.26; O 93: -1.61 2.44 -0.67; O 127: -0.99 0.72 -2.75; O 76: -1.55 -2.24 1.30; Ga 37: -1.06 -1.07 -2.62; O 139: 2.51 -1.82 0.06; O 98: 0.26 -2.24 -2.16; O 138: 0.67 -1.51 2.66; Ga 23: -3.23 -0.50 0.06; O 162: -2.85 0.46 1.65; O 163: 2.65 1.07 1.72; Ga 12: 2.02 -2.10 -1.70; Zn 51: -1.44 -3.21 -0.52; Ga 39: 1.35 1.68 2.96; Zn 63: 0.03 -3.32 1.95; Ga 43: 3.29 2.04 0.19; Zn 55: -2.12 2.10 2.51; O 158: 2.97 -0.73 -2.52", "about_this_form": ["The perfect film here is a lower form of the cell, to which the search for this defect led."], "nuclei": [{"nucleus": "¹⁷O of atom 133", "is": "the most changed O within 4 Å", "neighbours_(and_how_many_O_each_metal_has)": "Ga at 1.85 Å (4 O), In at 2.14 Å (4 O), Zn at 2.14 Å (4 O), Zn at 2.16 Å (5 O)", "from_the_defect_Å": 2.4, "in_the_perfect_film": "Ga at 1.82 Å (4 O), Zn at 2.03 Å (4 O), In at 2.13 Å (5 O), Zn at 2.37 Å (5 O)", "moved_from_there_Å": 0.28, "in_the_perfect_film_in_r²SCAN": {"C_Q_MHz": 3.51, "η": 0.85}, "C_Q_MHz": {"r²SCAN": 2.93, "LAK": 2.71, "HSE06": 3.11}, "η": {"r²SCAN": 0.46, "LAK": 0.51, "HSE06": 0.41}}, {"nucleus": "¹¹⁵In of atom 10", "is": "the most changed metal within 4 Å", "neighbours": "O at 1.96, 2.08, 2.10 and 2.14 Å; nearest metal Ga at 3.14 Å", "from_the_defect_Å": 2.45, "in_the_perfect_film": "O at 1.98, 2.11, 2.13, 2.19 and 2.25 Å; nearest metal Ga at 3.13 Å", "moved_from_there_Å": 0.2, "in_the_perfect_film_in_r²SCAN": {"C_Q_MHz": -163, "η": 0.68}, "C_Q_MHz": {"r²SCAN": -298, "LAK": -292, "HSE06": -316}, "η": {"r²SCAN": 0.46, "LAK": 0.46, "HSE06": 0.46}}], "other_atoms_within_4_Å": {"columns": "the atom (and its neighbours), its distance from the defect in Å, C_Q in MHz in the perfect film in r²SCAN, the same here in r²SCAN, LAK and HSE06, and η here in r²SCAN", "rows": ["Zn 64 (5 O) 2.50 21.2 22.9 23.4 23.2 0.36", "Zn 67 (4 O) 2.83 8.9 25.4 26.0 25.9 0.34", "O 90 (InGaZn) 2.87 4.83 4.86 4.54 5.03 0.34", "O 149 (Ga2Zn) 2.94 4.26 -5.27 -5.02 -5.47 0.74", "O 93 (In2Zn) 3.00 4.30 -4.96 -4.51 -5.29 0.80", "O 127 (InGa2) 3.01 6.22 4.38 4.06 4.55 0.43", "O 76 (GaZn3) 3.02 2.50 2.22 2.10 2.29 0.74", "Ga 37 (4 O) 3.02 -7.1 22.5 22.3 23.1 0.58", "O 139 (Ga2Zn) 3.10 5.03 4.98 4.71 5.14 0.47", "O 98 (Ga2Zn) 3.12 5.46 4.78 4.46 4.96 0.57", "O 138 (GaZn3) 3.13 -2.97 -2.97 -2.84 -3.09 0.62", "Ga 23 (4 O) 3.27 -12.4 13.8 13.8 14.2 0.70", "O 162 (GaZn3) 3.32 4.20 4.04 3.81 4.17 0.96", "O 163 (Ga2Zn2) 3.34 -2.47 -3.44 -3.29 -3.55 0.85", "Ga 12 (4 O) 3.37 17.6 14.9 14.7 15.3 0.34", "Zn 51 (5 O) 3.56 -15.5 16.8 17.3 17.1 0.29", "Ga 39 (4 O) 3.66 -17.3 18.7 18.6 19.4 0.87", "Zn 63 (4 O) 3.85 21.2 25.9 26.3 26.0 0.34", "Ga 43 (4 O) 3.88 21.6 19.4 19.3 20.2 0.55", "Zn 55 (4 O) 3.90 14.2 22.7 23.3 23.4 0.29", "O 158 (Ga2Zn) 3.96 5.82 5.96 5.57 6.16 0.54"]}, "run_times": ["r²SCAN ground state, with core levels and field gradients, in VASP, 2 runs (167 to 168 atoms): 869 to 999 s each on 16 vCPUs (AMD EPYC).", "LAK ground state, with core levels and field gradients, in VASP (167 atoms): 536 s on 16 vCPUs (AMD EPYC).", "HSE06 ground state, with core levels and field gradients, in VASP (167 atoms): 3,628 s on 16 vCPUs (AMD EPYC)."]}